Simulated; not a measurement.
{"formula": "LaMgGa2", "space_group": "Pnma", "property": "Bader charges", "method": {"name": "r²SCAN, with Bader's analysis of the density", "program": "our DFT code", "known_error": "In our tests on over 100 crystals, our DFT code's and VASP's mean charges of an element differed by 0.01 e in the median, and by about 0.3 e at most, in perchlorates, where our DFT code's match a calculation with all the electrons."}, "notes": ["Sites are numbered by element in the order of the structure's list, and are given only where an element's atoms differ by 0.05 e or more.", "A Bader charge is not an oxidation state: in a salt it's usually smaller, and in an alloy it also counts how the atoms share the space.", "Our own script averages the atoms' charges, and gives any maximum of the density on a bond between two like atoms of a non-metal or metalloid to those atoms.", "Electrons between the atoms, as in an electride, count as an atom's unless the density has a maximum there."], "values": {"mean_charges_e": {"La": 1.42, "Mg": 1.41, "Ga": -1.42}, "charges_of_unlike_sites_e": {"Ga1": -1.54, "Ga2": -1.3}, "mean_basin_volumes_Å3": {"La": 25.3, "Mg": 8.1, "Ga": 30.5}}, "structure": {"cell": {"a": 7.311, "b": 4.418, "c": 11.692}, "sites": [["La", "4c", 0.1363, 0.25, 0.1423], ["Mg", "4c", 0.1344, 0.25, 0.4423], ["Ga", "4c", 0.0325, 0.25, 0.6675], ["Ga", "4c", 0.1833, 0.25, 0.8573]], "relaxed_in": "r²SCAN", "starting_structure": "a calculated one from the Alexandria database"}, "ground_state": {"method": "r²SCAN", "program": "our DFT code", "energy_above_hull_meV_per_atom": 29, "magnetic_order": "none"}, "run_times": {"this_property": ["Our DFT code, r²SCAN single point with Bader charges (16 atoms, 240 k-points): 30 s on 16 vCPUs (Intel Xeon)."]}}